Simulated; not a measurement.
{"formula": "ZnIn2TiO6", "space_group": "R3", "property": "infrared spectrum", "method": {"name": "r²SCAN, from the harmonic vibrations at Γ and the Born charges", "program": "dft", "known_error": "In our tests of r²SCAN on 200 measured infrared and Raman lines of 41 crystals, half of the frequencies were within 1.6% and nine in ten within 7%, soft ones worst, but no intensity was compared with a measurement."}, "notes": ["By symmetry, the optical modes are 9A + 9E, seen in both Raman and infrared spectra.", "Only a few kinds of bond are examined in naming a mode's motion, so it may also stretch others.", "The lines are at their harmonic, transverse frequencies. Stability away from Γ wasn't calculated. Intensities are areas, averaged over directions and for a mole of the formula as it's written. A relative one has the largest as 100. Brackets give the direction of the field that is absorbed. Only the main shares of the kinetic energy are given.", "The remaining notes are on the crystal's structure and ground state.", "The gap in r²SCAN is typically 20 to 30% too narrow, by our tests."], "caution": "The crystal's structure or ground state is in some doubt; see the notes after the results.", "structure": {"cell": {"a": 5.313, "c": 14.198}, "sites": [["Zn", "3a", 0, 0, 0], ["In", "3a", 0, 0, 0.2727], ["In", "3a", 0, 0, 0.7727], ["Ti", "3a", 0, 0, 0.4857], ["O", "9b", 0, 0.3687, 0.2114], ["O", "9b", 0.0511, 0.6822, 0.0506]], "relaxed_in": "r²SCAN", "starting_structure": "a calculated one from the Alexandria database"}, "values": {"infrared_active_lines": 18, "strongest_line_cm-1": 434, "its_intensity_km_per_mol": 2362, "total_intensity_km_per_mol": 9633, "highest_polar_longitudinal_frequency_cm-1": 713, "lines": [{"frequency_cm-1": 95, "symmetry": "A (∥ c)", "relative_intensity": 9, "raman_active": true, "kinetic_energy": "Zn 66%, In 17%"}, {"frequency_cm-1": 155, "symmetry": "A (∥ c)", "relative_intensity": 1, "raman_active": true, "kinetic_energy": "In 71%, Zn 15%"}, {"frequency_cm-1": 163, "symmetry": "E (⊥ c)", "relative_intensity": 7, "raman_active": true, "kinetic_energy": "In 46%, Zn 32%, O 20%"}, {"frequency_cm-1": 195, "symmetry": "E (⊥ c)", "relative_intensity": 1, "raman_active": true, "kinetic_energy": "In 47%, Zn 29%"}, {"frequency_cm-1": 215, "symmetry": "A (∥ c)", "relative_intensity": 33, "raman_active": true, "kinetic_energy": "O 50%, In 46%"}, {"frequency_cm-1": 217, "symmetry": "E (⊥ c)", "relative_intensity": 19, "raman_active": true, "kinetic_energy": "O 48%, In 30%"}, {"frequency_cm-1": 273, "symmetry": "E (⊥ c)", "relative_intensity": 15, "raman_active": true, "kinetic_energy": "O 59%, Ti 26%"}, {"frequency_cm-1": 327, "symmetry": "E (⊥ c)", "relative_intensity": 54, "raman_active": true, "kinetic_energy": "O 90%"}, {"frequency_cm-1": 356, "symmetry": "A (∥ c)", "relative_intensity": 26, "raman_active": true, "kinetic_energy": "Ti 63%, O 26%"}, {"frequency_cm-1": 390, "symmetry": "A (∥ c)", "relative_intensity": 7, "raman_active": true, "kinetic_energy": "O 98%"}, {"frequency_cm-1": 399, "symmetry": "E (⊥ c)", "relative_intensity": 28, "raman_active": true, "kinetic_energy": "O 86%"}, {"frequency_cm-1": 434, "symmetry": "E (⊥ c)", "relative_intensity": 100, "raman_active": true, "kinetic_energy": "O 81%, Ti 16%"}, {"frequency_cm-1": 458, "symmetry": "A (∥ c)", "relative_intensity": 9, "raman_active": true, "kinetic_energy": "O 97%"}, {"frequency_cm-1": 514, "symmetry": "E (⊥ c)", "relative_intensity": 62, "raman_active": true, "kinetic_energy": "O 86%", "motion": "stretches Ti–O"}, {"frequency_cm-1": 514, "symmetry": "A (∥ c)", "relative_intensity": 24, "raman_active": true, "kinetic_energy": "O 95%", "motion": "stretches Zn–O and Ti–O"}, {"frequency_cm-1": 588, "symmetry": "A (∥ c)", "relative_intensity": 1, "raman_active": true, "kinetic_energy": "O 99%"}, {"frequency_cm-1": 592, "symmetry": "E (⊥ c)", "relative_intensity": 6, "raman_active": true, "kinetic_energy": "O 95%"}, {"frequency_cm-1": 680, "symmetry": "A (∥ c)", "relative_intensity": 6, "raman_active": true, "kinetic_energy": "O 98%", "motion": "stretches Ti–O"}]}, "ground_state": {"method": "r²SCAN", "program": "dft", "energy_above_hull_meV_per_atom": 49, "magnetic_order": "none"}, "notes_on_the_results": {"notes": ["The Born charges, as means over directions and each element's atoms, are 2.51 for Zn, 3.45 for In, 5.08 for Ti and −2.41 for O. A line's dipole needn't follow from the mean Born charges, since their principal values run from −3.94 to −1.50 for O.", "The remaining notes are on the crystal's structure and ground state.", "The crystal's relaxation moved far from the starting structure."]}, "run_times": {"this_property": ["r²SCAN DFPT Γ-point phonons, permittivity and Born charges with their ground state (10 atoms, 98 k-points, further k-points of its own for the field's response): 28 s on 16 vCPUs (Intel Xeon)."]}}